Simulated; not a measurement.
{"reaction": "SiMe3(NH2) → SiMe2(NH2) + Me", "what": "Loss of Me from aminotrimethylsilane as a radical, in the gas", "ligands": {"Me": "methyl", "NH2": "amido"}, "about": "Each species is calculated as one uncharged molecule in vacuum, in its lowest form found, whatever its form in a real solid, liquid or vapour. Molecules are chosen to fill series, and some have never been made.", "series": ["Loss of Me from MMe3(NH2) as a radical, in the gas", "Loss of X from Si(NH2)X3 as a radical, in the gas", "Loss of Me from SiMe3Z as a radical, in the gas", "Loss of Me from SiMeₙ(NH2)₄₋ₙ as a radical, in the gas"], "method": {"program": "The DFT code, in Gaussian basis sets, with all electrons and scalar relativity (X2C).", "structures": "Shapes, conformers and spins were searched with the learned potential OrbMol-v2. The lowest few of each spin were then relaxed in PBE0-D3(BJ), which also gave the harmonic vibrations. That used x2c-TZVPPall on C and H, and the energies' basis on other atoms.", "energies": "Single points on those structures, each with a search for lower electronic states, in x2c-TZVPPall (quadruple zeta from K on) with added diffuse functions, and with no counterpoise correction. Open shells are unrestricted, and so is a singlet where that lowers it. Each species has the spin that is lowest in ωB97M-V, which is the main method. ωB97M(2) is a double hybrid.", "CCSD(T)": "On restricted Hartree–Fock orbitals, in x2c-TZVPPall, plus MP2's change on going to x2c-QZVPPall with added diffuse functions. Hf to Hg instead have cc-pwCVTZ-PP and cc-pwCVQZ-PP, with core potentials. The valence is correlated, with any shells just under it, and the rest is frozen. It isn't extrapolated to a complete basis.", "thermal_terms": "An ideal gas at 1 bar, of rigid rotors with PBE0-D3(BJ)'s unscaled harmonic vibrations. The entropy of modes under about 100 cm⁻¹ is damped by Grimme's formula. Only one conformer counts, so entropies and free energies of floppy molecules are rough. All the methods share these terms, and the spin–orbit shift.", "charges_and_bond_orders": "Intrinsic charges and spin populations come from the DFT code's own form of intrinsic atomic orbitals, and bond orders are Wiberg–Mayer indices in similar orbitals.", "spin_orbit_coupling": "Only degenerate radicals' first-order lowering is counted, from their PBE0 orbitals, or for a free atom from the DFT code's built-in PBE atom."}, "check_against_measurements": "On 36 measured main-group bond enthalpies (nearly all to H, halogens or alkyls, and none of them to Ga or In), ωB97M-V is off by a mean of 10 kJ/mol (3.1%), and passes the marks that were set beforehand. Its changes between like molecules are 18% off, and 40 of the 40 clear ones have the right sign. The other methods' mean errors are PBE0-D3(BJ) 4.7% on 39, r²SCAN-D4 5.4% on 39, ωB97M(2) 3.3%, CCSD(T) 3.3% on 38. Cases that the two ωB97M functionals were probably fitted to don't count for those.", "check_of_the_search": "Of 139 random reactions that were searched again, with 2.5 times the effort and other random starts, 0 of 263 species and 2 of 32 saddles came out over 4 kJ/mol lower. The largest fall in a barrier was 41 kJ/mol (13%). The reaction enthalpies moved by a mean of 0.1 kJ/mol (0.04%). That leaves out 1 whose repeat hadn't ended.", "products_less_reactants": {"enthalpy_at_298_K_kJ_per_mol": {"ωB97M-V": 390.4, "PBE0-D3(BJ)": 367.3, "r²SCAN-D4": 350.6, "ωB97M(2)": 388.5, "CCSD(T)": 380.1}, "agreement": "The 5 values agree on its sign. They span 40 kJ/mol, or 10% of ωB97M-V's.", "its_parts_kJ_per_mol": {"ωB97M-V electronic energy": 404.9, "spin–orbit shift": 0.0, "PBE0-D3(BJ) zero-point energy": -19.6, "heating to 298 K": 5.0}, "PBE0-D3(BJ)_entropy_at_298_K_J_per_mol_K": 161, "ωB97M-V_Gibbs_energy_at_1_bar_kJ_per_mol": {"298 K": 342, "500 K": 310, "700 K": 277}, "D3(BJ)_dispersion's_part_of_PBE0's_value_kJ_per_mol": 7.5}, "the_broken_bond_in_PBE0-D3(BJ)": {"ligand": "Me", "distances_Å": {"Si–C": 1.877}, "bond_order": 0.84, "relaxed_force_constant_N_per_m": 278, "ligand's_intrinsic_charge_e": -0.33, "ligand's_Bader_charge_e": -0.73, "electronic_energy_to_part_the_unrelaxed_fragments_kJ_per_mol": 418, "their_relaxation_afterwards_kJ_per_mol": {"the rest": 0, "the ligand": -37}}, "ceilings_on_the_rate": {"method": "A rough ceiling, as no path was searched: the equilibrium constant, times the rate at which the two products would rejoin if every collision of hard spheres 5 Å across did so, and at most kT/h. A barrier to rejoining, a change of spin or the need to line up makes the real rate lower, perhaps by powers of ten. It's the forward rate alone, in the high-pressure limit, so a small molecule at a reactor's pressure can be far slower, and a surface far faster. The rates aren't checked against measurements, and an error of 10 kJ/mol changes one 8-fold at 300 °C. The methods share their entropies, whose error can be tenfold too, and isn't in the spread.", "200 °C": {"log10_of_the_rate_per_s": {"ωB97M-V": -24.6, "PBE0-D3(BJ)": -22.1, "r²SCAN-D4": -20.2, "ωB97M(2)": -24.4, "CCSD(T)": -23.5}, "spread_across_methods_in_powers_of_ten": 4.4, "in_ωB97M-V": {"set_by": "the products' parting", "ΔH_kJ_per_mol": 390, "log10_of_the_prefactor_of_exp(−ΔH/RT)_per_s": 18.5}}, "300 °C": {"log10_of_the_rate_per_s": {"ωB97M-V": -17.1, "PBE0-D3(BJ)": -15.0, "r²SCAN-D4": -13.5, "ωB97M(2)": -17.0, "CCSD(T)": -16.2}, "spread_across_methods_in_powers_of_ten": 3.6, "in_ωB97M-V": {"set_by": "the products' parting", "ΔH_kJ_per_mol": 390, "log10_of_the_prefactor_of_exp(−ΔH/RT)_per_s": 18.4}}, "400 °C": {"log10_of_the_rate_per_s": {"ωB97M-V": -11.9, "PBE0-D3(BJ)": -10.1, "r²SCAN-D4": -8.8, "ωB97M(2)": -11.7, "CCSD(T)": -11.1}, "spread_across_methods_in_powers_of_ten": 3.1, "in_ωB97M-V": {"set_by": "the products' parting", "ΔH_kJ_per_mol": 389, "log10_of_the_prefactor_of_exp(−ΔH/RT)_per_s": 18.3}}}, "species": [{"species": "SiMe3(NH2)", "name": "aminotrimethylsilane", "formula": "C3H11NSi", "spin": "singlet", "starts_relaxed": {"by the learned potential": 24, "by DFT, until clearly higher": 1}, "in_PBE0-D3(BJ)": {"bonds_to_the_centre": [{"ligand": "Me", "count": 3, "distances_Å": {"Si–C": 1.869}, "bond_order": 0.88, "relaxed_force_constant_N_per_m": 289, "ligand's_intrinsic_charge_e": -0.3}, {"ligand": "NH2", "count": 1, "distances_Å": {"Si–N": 1.732}, "bond_order": 0.88, "relaxed_force_constant_N_per_m": 368, "ligand's_intrinsic_charge_e": -0.38}], "angles_degrees": {"C–Si–C": [109, 112], "C–Si–N": [107, 114]}, "centre's_charge_e": {"intrinsic": 1.31, "Bader": 2.94}, "dipole_moment_D": 0.71, "highest_filled_level_eV": -6.98, "orbital_gap_eV": 6.68, "zero_point_energy_kJ_per_mol": 358.1, "entropy_at_298_K_J_per_mol_K": 376, "strongest_harmonic_infrared_bands_[cm⁻¹,km/mol]": [[397, 173], [853, 102], [903, 303], [1272, 97], [3123, 52]], "atoms_Å": "Si 0.000 0.000 0.000; C 1.824 -0.178 -0.367; H 2.360 -0.577 0.496; H 2.266 0.786 -0.629; H 1.992 -0.854 -1.210; C -0.301 1.080 1.496; H 0.221 0.689 2.372; H -1.366 1.134 1.735; H 0.047 2.100 1.318; C -0.840 0.781 -1.486; H -1.915 0.887 -1.319; H -0.703 0.169 -2.381; H -0.436 1.774 -1.696; N -0.593 -1.580 0.391; H -1.517 -1.683 0.777; H -0.386 -2.355 -0.218"}}, {"species": "SiMe2(NH2)", "name": "amidodimethylsilicon", "formula": "C2H8NSi", "spin": "doublet", "⟨S²⟩_in_ωB97M-V": 0.751, "starts_relaxed": {"by the learned potential": 24, "by DFT, until clearly higher": 1}, "in_PBE0-D3(BJ)": {"bonds_to_the_centre": [{"ligand": "Me", "count": 2, "distances_Å": {"Si–C": 1.876}, "bond_order": 0.92, "relaxed_force_constant_N_per_m": 271, "ligand's_intrinsic_charge_e": -0.29}, {"ligand": "NH2", "count": 1, "distances_Å": {"Si–N": 1.734}, "bond_order": 0.98, "relaxed_force_constant_N_per_m": 368, "ligand's_intrinsic_charge_e": -0.34}], "angles_degrees": {"C–Si–C": [112], "C–Si–N": [107]}, "centre's_charge_e": {"intrinsic": 0.92, "Bader": 2.15}, "centre's_intrinsic_spin_population": 0.77, "dipole_moment_D": 0.75, "highest_filled_level_eV": -4.78, "orbital_gap_eV": 3.49, "zero_point_energy_kJ_per_mol": 260.3, "entropy_at_298_K_J_per_mol_K": 342, "strongest_harmonic_infrared_bands_[cm⁻¹,km/mol]": [[463, 166], [828, 46], [875, 164], [1260, 39], [1582, 53]], "atoms_Å": "Si 0.000 0.000 0.000; C 0.267 -0.197 1.847; H -0.397 -0.955 2.267; H 1.293 -0.503 2.055; H 0.075 0.751 2.360; C 1.078 1.359 -0.716; H 0.885 2.305 -0.201; H 0.886 1.501 -1.781; H 2.135 1.110 -0.600; N -1.651 0.473 -0.236; H -2.382 -0.061 0.208; H -1.950 0.767 -1.152"}}, {"species": "Me", "name": "methyl radical", "formula": "CH3", "smiles": "[CH3]", "spin": "doublet", "⟨S²⟩_in_ωB97M-V": 0.753}], "run_times": ["search over shapes, conformers and spins, with the learned potential OrbMol-v2, 3 runs (4 to 16 atoms): 14 to 85 s each on 4 vCPUs (AMD EPYC).", "PBE0-D3(BJ) relaxations and vibrations, in the DFT code, 3 runs (4 to 16 atoms): 14 to 36 s each on 4 vCPUs (AMD EPYC, Intel Xeon).", "single points in four functionals, with PBE0's charges and bond orders, in the DFT code, 3 runs (4 to 16 atoms): 15 to 86 s each on 4 vCPUs (AMD EPYC).", "CCSD(T) in a triple-zeta basis, and MP2 in a quadruple-zeta one, in the DFT code (16 atoms): 33 s on 16 vCPUs (AMD EPYC).", "CCSD(T) in a triple-zeta basis, and MP2 in a quadruple-zeta one, in the DFT code (12 atoms): 91 s on 8 vCPUs (AMD EPYC).", "CCSD(T) in a triple-zeta basis, and MP2 in a quadruple-zeta one, in the DFT code (4 atoms): 4 s on 4 vCPUs (AMD EPYC).", "PBE0-D3(BJ) single points of the two unrelaxed fragments, in the DFT code (12 atoms): 5 s on 4 vCPUs (AMD EPYC)."]}